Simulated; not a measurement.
{"formula": "Ba2SrSnN", "space_group": "P4/mmm", "property": "electric field gradients and quadrupole couplings", "method": {"name": "r²SCAN+rVV10", "program": "dft", "known_error": "In our tests on 74 crystals, none a known magnet or with a U, 83 quadrupole couplings lay typically 10% from the measured ones, but small ones can be far off, and in four salts with nearly degenerate d orbitals Fe's Mössbauer splittings were mostly 1.6 to 3 times too large."}, "notes": ["The gradients are for atoms at rest. Vzz is the tensor's principal value of largest size. A coupling is the size of eQVzz/h, for the isotope's tabulated quadrupole moment Q (Stone, IAEA, INDC(NDS)-0833, 2021).", "Spin–orbit coupling is left out, which can move the gradients at and beside Sn. In our tests it moved some heavy elements' by next to nothing, and Bi's in Bi₂Se₃ by over half."], "caution": "Some of these results are doubtful; see the notes after them.", "values": {"sites": {"Ba": {"Vzz_1e21_V_per_m2": -23.3, "asymmetry": 0.26, "isotope": "137Ba", "quadrupole_coupling_size_MHz": 133, "highest_NQR_line_MHz": 67.3}, "Sr": {"Vzz_1e21_V_per_m2": -17.3, "asymmetry": 0.13, "isotope": "87Sr", "quadrupole_coupling_size_MHz": 128, "highest_NQR_line_MHz": 21.2}, "Sn": {"Vzz_1e21_V_per_m2": 6.97, "asymmetry": 0.33}, "N": {"Vzz_1e21_V_per_m2": 2.74, "asymmetry": 0.49, "Vzz_axis": "at right angles to c (towards a neighbouring Ba)", "isotope": "14N", "quadrupole_coupling_size_MHz": 1.35, "highest_NQR_line_MHz": 1.18}}}, "structure": {"cell": {"a": 5.472, "c": 5.283}, "sites": [["Ba", "2e", 0, 0.5, 0.5], ["Sr", "1a", 0, 0, 0], ["Sn", "1c", 0.5, 0.5, 0], ["N", "1b", 0, 0, 0.5]], "relaxed_in": "r²SCAN+rVV10", "starting_structure": "a calculated one from the Alexandria database"}, "ground_state": {"method": "r²SCAN+rVV10", "program": "dft", "energy_above_hull_meV_per_atom": 60, "magnetic_order": "ferromagnetic", "kind_of_order_is_decided_in_this_method": false}, "notes_on_the_results": {"notes": ["By Löwdin's projections, N's p orbital along the axis of Vzz holds 1.26 electrons, and the two across it 1.44 each on average. These counts move charge from anions to cations, so they compare only between sites with like neighbours, and to about 0.03 electron. In our tests an imbalance of under 0.2 electron followed the gradient poorly.", "At Ba, Sr and Sn, a coarser mesh of k-points may change the gradient by up to a quarter, or by 0.04 × 10²¹ V/m² where it is small.", "The gradients are those of the magnetic state, whose order, uneven filling of the orbitals or slight distortion can give a site a gradient or an asymmetry that the structure's symmetry forbids. Where it makes a site's atoms differ, the largest is given. Vzz runs from −23.3 to −18.8 at Ba. An NQR line leaves out the hyperfine field of that order, which would split it.", "The remaining notes are on the crystal's structure and ground state.", "The magnetic order is undecided, since the lowest states are too close to rank with confidence. DFT often gives a metal weak moments that the real one lacks, so this one's may not be real.", "A distortion to a lower symmetry strains the crystal by up to 2.4%, which is averaged out in the structure that is given."]}, "run_times": {"this_property": ["r²SCAN+rVV10 single point with electric field gradients, 2 runs (10 atoms, spin-polarised): 36 s (588 k-points) and 62 s (1,296 k-points) on 16 vCPUs (AMD EPYC).", "r²SCAN+rVV10 single point (10 atoms, 384 k-points, spin-polarised): 84 s on 16 vCPUs (Intel Xeon).", "Together these used 49 vCPU-minutes."]}}